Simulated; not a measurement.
{"material": "amorphous In₄₆Sn₂₉Ga₂₅ oxide", "family": "amorphous oxide semiconductors", "design": {"base": "In", "second": "Sn", "second_percent": 29, "third": "Ga", "third_percent": 25, "fourth": null, "fourth_percent": 0}, "nominal_atomic_percent": {"Ga": 9.45, "In": 17.39, "O": 62.19, "Sn": 10.96}, "method": "One cell of this glass, which learned potentials quenched from the melt and DFT then relaxed. One cell's values scatter about the glass's. Springs kept the hot anions from pairing. So fast a quench leaves more disorder than a real glass has, and the composition may really crystallise or unmix. VASP then calculated the cells in r²SCAN+rVV10 at one k-point, without spin. A cell counts as relaxed if no force is over 0.15 eV/Å. A learned potential proposes how the ions follow a strain or a field, and directions in which it slides are pinned. That can leave one cell's modulus a fifth too high. The moduli are Voigt's averages, an upper bound. Neighbours are counted within 1.32 times the cation's usual distance to its three nearest anions, and their means are over the cations. The mean bond length averages each kind of bond's median. The formation energy is from the elements' crystals and molecules, whose runs had their own cutoff and k-meshes, with no correction. The electrons' responses are plain r²SCAN's. The spectrum is of independent electrons on a finer mesh, with the empty bands raised by HSE06's shift. Tauc's line is fitted where α is 30,000 to 200,000 per cm, and no gap is given where it ends well below the cells' lowest transitions. The index is at 633 nm, from ε∞ in a finite field, with that spectrum's dispersion.", "check_against_measurements": {"summary": "Against measurements on dense films and bulk glasses of oxides and oxynitrides, this method's mean error, and its root-mean-square error in a change, were: density 1% low and 5% (45 cases); Young's modulus 18% low and 21% (29 cases); index 1% high and 3% (34 cases); dielectric constant κ 3% low and 37% (76 cases); Tauc gap 13% low and 23% (31 cases, and 1 with no value). Over amorphous materials of all sorts, they were 1% high and 2% for 50 bond lengths, and 1% high and 13% for 53 coordination numbers. No formation energy or thermal conductivity was compared.", "properties": {"density": {"bar": "met", "least_change_taken_as_resolved": "12%"}, "Young's modulus": {"bar": "missed, with an error in a change of 21% (23% among films), against a bar of 11% and 64% for predicting no change", "least_change_taken_as_resolved": "26%"}, "refractive index": {"bar": "missed, with an error in a change of 4.1% among films, against a bar of 3.5% and 19% for predicting no change", "least_change_taken_as_resolved": "7%"}, "dielectric constant κ": {"bar": "missed, with an error in a change of 37% (45% among films), against a bar of 15% and 90% for predicting no change", "least_change_taken_as_resolved": "57%"}, "mean bond length": {"bar": "missed, with an error in a change of 2.7% among films, against a bar of 2% and 22% for predicting no change", "least_change_taken_as_resolved": "4%"}, "mean coordination number": {"bar": "missed, with an error in a change of 13% (15% among films), against a bar of 10% and 69% for predicting no change", "least_change_taken_as_resolved": "17%"}}}, "atoms_in_the_cell": {"Ga": 10, "In": 18, "O": 64, "Sn": 11}, "density_g_per_cm3": 6.572, "youngs_modulus_gpa": 118.027, "mean_coordination": 5.462, "mean_bond_length_angstrom": 2.071, "formation_energy_ev_per_atom": -1.826, "bulk_modulus_gpa": 116.782, "shear_modulus_gpa": 44.319, "failures": [], "structure_from_the_learned_potential": {"cubic_cell_side_angstrom": 10.89, "positions_angstrom": {"Ga": [[7.473, 1.456, 3.413], [7.413, 6.272, 1.271], [9.877, 4.898, 0.669], [6.732, 1.687, 8.557], [4.367, 5.982, 2.136], [1.79, 1.801, 0.702], [8.342, 7.608, 5.077], [9.115, 4.824, 3.554], [4.585, 4.317, 7.645], [4.771, 6.007, 10.127]], "In": [[5.332, 1.764, 5.69], [1.386, 4.658, 6.544], [1.405, 4.509, 2.856], [1.674, 4.141, 9.85], [5.195, 0.58, 1.174], [4.16, 7.466, 5.24], [6.961, 9.279, 10.243], [0.662, 10.23, 9.973], [2.528, 9.969, 2.927], [9.379, 3.814, 8.663], [3.004, 7.058, 7.917], [9.29, 8.673, 1.452], [10.348, 7.144, 8.809], [6.441, 4.627, 4.615], [5.941, 9.618, 6.791], [7.112, 6.727, 7.765], [9.03, 10.013, 7.879], [1.252, 9.568, 6.541]], "O": [[2.475, 8.13, 3.955], [0.293, 0.739, 0.782], [7.358, 2.089, 10.252], [9.837, 0.137, 6.194], [1.006, 6.513, 7.519], [5.288, 7.738, 7.336], [8.968, 5.742, 8.077], [2.34, 2.145, 9.829], [8.26, 8.16, 9.128], [3.342, 6.458, 0.714], [5.676, 5.39, 0.825], [2.934, 2.936, 6.809], [4.681, 0.365, 7.084], [9.331, 1.085, 3.748], [3.393, 5.115, 9.107], [7.082, 10.73, 8.323], [8.037, 4.877, 0.02], [5.257, 7.011, 3.358], [5.024, 2.495, 8.585], [5.666, 3.713, 6.266], [7.041, 8.122, 1.334], [10.628, 8.562, 5.413], [5.209, 7.846, 10.118], [7.054, 6.358, 5.566], [0.044, 9.127, 8.191], [7.388, 4.997, 2.701], [2.087, 9.222, 0.969], [3.017, 8.646, 6.609], [7.946, 8.676, 6.543], [4.477, 9.473, 1.87], [9.232, 6.598, 1.384], [7.273, 1.091, 5.315], [2.721, 10.519, 9.486], [10.708, 8.385, 10.728], [1.917, 3.608, 1.017], [8.239, 2.461, 7.59], [8.203, 8.931, 3.704], [5.873, 5.3, 8.746], [3.613, 5.655, 6.44], [1.937, 2.693, 3.627], [2.387, 7.9, 9.688], [3.733, 4.616, 3.148], [0.349, 5.743, 10.466], [5.33, 9.236, 4.814], [5.27, 10.514, 10.298], [5.029, 2.65, 1.141], [1.199, 5.518, 4.685], [10.263, 4.167, 2.334], [8.394, 10.374, 0.602], [0.988, 6.488, 2.234], [0.491, 3.814, 8.207], [8.404, 3.648, 4.774], [3.726, 1.195, 4.498], [3.107, 0.978, 1.799], [1.775, 0.608, 7.091], [10.028, 3.2, 10.581], [1.203, 10.8, 4.473], [10.816, 9.047, 2.822], [0.121, 2.795, 5.692], [8.062, 2.255, 1.778], [5.853, 2.715, 3.677], [9.863, 0.487, 9.336], [6.471, 0.082, 2.691], [9.571, 6.47, 4.26]], "Sn": [[6.146, 8.967, 3.028], [0.592, 7.327, 4.029], [3.886, 2.611, 2.978], [3.3, 1.27, 8.295], [9.231, 1.335, 0.192], [6.811, 3.499, 0.802], [9.125, 2.015, 5.752], [10.024, 10.207, 4.296], [1.826, 1.701, 5.387], [1.437, 7.292, 0.506], [3.746, 9.145, 10.628]]}}, "structure_relaxed_by_dft": {"cubic_cell_side_angstrom": 10.877, "positions_angstrom": {"Ga": [[7.463, 1.454, 3.413], [7.403, 6.268, 1.262], [9.871, 4.897, 0.67], [6.713, 1.685, 8.548], [4.359, 5.977, 2.139], [1.777, 1.797, 0.711], [8.343, 7.604, 5.078], [9.106, 4.814, 3.546], [4.583, 4.307, 7.638], [4.768, 5.998, 10.117]], "In": [[5.32, 1.758, 5.677], [1.392, 4.658, 6.543], [1.406, 4.503, 2.858], [1.671, 4.135, 9.843], [5.197, 0.588, 1.165], [4.156, 7.456, 5.229], [6.948, 9.268, 10.218], [0.663, 10.221, 9.957], [2.535, 9.965, 2.93], [9.359, 3.81, 8.659], [3.012, 7.055, 7.914], [9.279, 8.667, 1.445], [10.336, 7.135, 8.796], [6.422, 4.628, 4.609], [5.929, 9.609, 6.778], [7.105, 6.714, 7.751], [9.02, 10.007, 7.875], [1.25, 9.552, 6.533]], "O": [[2.478, 8.12, 3.949], [0.279, 0.728, 0.797], [7.351, 2.097, 10.241], [9.824, 0.137, 6.186], [1.009, 6.514, 7.515], [5.28, 7.723, 7.322], [8.961, 5.733, 8.045], [2.316, 2.135, 9.817], [8.256, 8.136, 9.121], [3.334, 6.461, 0.715], [5.662, 5.38, 0.826], [2.938, 2.927, 6.805], [4.68, 0.369, 7.088], [9.331, 1.09, 3.736], [3.387, 5.112, 9.096], [7.068, 10.714, 8.32], [8.029, 4.875, 0.001], [5.272, 7.0, 3.361], [5.004, 2.495, 8.595], [5.672, 3.7, 6.261], [7.029, 8.119, 1.321], [10.602, 8.547, 5.41], [5.2, 7.842, 10.094], [7.049, 6.351, 5.558], [0.043, 9.121, 8.18], [7.373, 4.98, 2.69], [2.083, 9.219, 0.977], [3.019, 8.642, 6.598], [7.933, 8.682, 6.537], [4.478, 9.454, 1.862], [9.226, 6.589, 1.404], [7.264, 1.071, 5.315], [2.724, 10.501, 9.468], [10.691, 8.379, 10.716], [1.943, 3.608, 1.027], [8.219, 2.459, 7.576], [8.19, 8.925, 3.694], [5.878, 5.286, 8.74], [3.609, 5.64, 6.428], [1.934, 2.684, 3.621], [2.38, 7.897, 9.68], [3.736, 4.611, 3.167], [0.351, 5.739, 10.454], [5.312, 9.24, 4.802], [5.257, 10.511, 10.279], [5.016, 2.658, 1.137], [1.2, 5.516, 4.686], [10.261, 4.143, 2.331], [8.38, 10.368, 0.591], [0.986, 6.48, 2.232], [0.485, 3.814, 8.197], [8.385, 3.635, 4.768], [3.717, 1.174, 4.486], [3.107, 0.97, 1.795], [1.771, 0.606, 7.087], [10.033, 3.191, 10.574], [1.196, 10.786, 4.466], [10.811, 9.037, 2.817], [0.12, 2.794, 5.684], [8.058, 2.26, 1.779], [5.845, 2.706, 3.668], [9.852, 0.503, 9.319], [6.47, 0.075, 2.678], [9.565, 6.462, 4.248]], "Sn": [[6.143, 8.959, 3.024], [0.594, 7.32, 4.024], [3.877, 2.606, 2.968], [3.291, 1.267, 8.291], [9.221, 1.334, 0.195], [6.806, 3.499, 0.806], [9.115, 2.013, 5.75], [10.012, 10.198, 4.286], [1.82, 1.697, 5.383], [1.43, 7.292, 0.508], [3.743, 9.137, 10.625]]}}, "run_times": ["melt and quench on the learned potential PET-MAD-S 1.6 (with VASP's single points, to correct its pressure), 6 runs (98 to 103 atoms): 3,311 to 7,468 s each on 16 vCPUs (AMD EPYC, Intel Xeon).", "r²SCAN+rVV10 relaxation in VASP, 6 runs (98 to 103 atoms): 1,920 to 6,652 s each on 16 vCPUs (AMD EPYC).", "r²SCAN response to a field in VASP, 4 runs (98 to 103 atoms): 2,714 to 6,445 s each on 16 vCPUs (AMD EPYC, Intel Xeon).", "r²SCAN+rVV10 force constants in VASP, 4 runs (98 to 103 atoms): 1,682 to 2,082 s each on 16 vCPUs (AMD EPYC, Intel Xeon).", "r²SCAN+rVV10 elastic constants in VASP, 6 runs (98 to 103 atoms): 2,589 to 3,831 s each on 16 vCPUs (AMD EPYC, Intel Xeon).", "HSE06 levels in VASP, 4 runs (98 to 103 atoms): 374 to 647 s each on 16 vCPUs (AMD EPYC).", "r²SCAN optical spectrum in VASP, 4 runs (98 to 103 atoms): 1,522 to 2,755 s each on 16 vCPUs (AMD EPYC, Intel Xeon)."]}